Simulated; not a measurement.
{"formula": "Ba2TbNbO6", "space_group": "I4/m", "property": "the electronic and static permittivities, Born charges and optical vibrations at Γ", "method": {"name": "the dielectric response, starting from the crystal as relaxed in r²SCANh", "program": "our DFT code", "run_in": "r²SCANh", "as_run": ["Our DFT code calculated the response to a field and the vibrations at Γ by perturbation theory in r²SCANh, for the relaxed crystal. The force constants come from a coarser k-mesh than usual, and are corrected by the change that r²SCAN shows between the two."], "by_quantity": ["birefringence: r²SCANh, of the electrons alone, at long wavelengths; in size", "refractive index: r²SCANh, of the electrons alone, at long wavelengths"], "in_general": "Perturbation theory gives the electronic permittivity and, except in most magnets, the Born charges. Where it can't take the ground state's functional, another stands in. Harmonic vibrations give the ions' part. Against measurements, r²SCAN's electronic permittivity was typically 5% off (HSE06's 2%), at worst 31% high or 66% low, and the top frequency 3%. Across 120 crystals, r²SCAN's static permittivity was typically 4% off below 20, and 21% above. Our DFT code gives the electrons' response and force constants. A repeat uses VASP. Our own scripts take slopes where runs give only forces or Berry phases, impose symmetry and sum rules, find the modes, and apply Gonze and Lee's formulas.", "caveats": ["Our PAW files hold the 4f electrons of Tb in the core, as those of a trivalent ion, so its 4f moments and levels are left out unless a method treats that shell by name."]}, "notes": ["Our DFT code calculated the response to a field and the vibrations at Γ by perturbation theory in r²SCANh, for the relaxed crystal. The force constants come from a coarser k-mesh than usual, and are corrected by the change that r²SCAN shows between the two."], "structure": {"cell": {"a": 5.963, "c": 8.499}, "sites": [["Ba", "4d", 0, 0.5, 0.25], ["Tb", "2a", 0, 0, 0], ["Nb", "2b", 0, 0, 0.5], ["O", "4e", 0, 0, 0.2653], ["O", "8h", 0.2349, 0.2965, 0]], "relaxed_in": "r²SCANh", "starting_structure": "a measured one from the Crystallography Open Database"}, "values": {"electronic_permittivity": 4.27, "static_permittivity": 41.1, "refractive_index": 2.066, "birefringence": 0.012, "lowest_optical_vibration_at_Γ_in_cm⁻¹": 34, "highest_vibration_at_Γ_without_the_longitudinal_shift_in_cm⁻¹": 810, "highest_vibration_at_Γ_with_the_longitudinal_shift_in_cm⁻¹": 810}, "notes_on_the_results": {"notes": ["Electronic permittivity ε∞, with the ions held: 4.25 in the plane of a and b and 4.30 along c, with a mean of 4.27. Well below the gap and above the vibrations, the mean gives a refractive index of 2.066, and the birefringence is 0.012, with the higher index for a field along c.", "Born charges in e, as means over directions: Ba +2.70, Tb +4.80, Nb +6.84, O1 −2.83 (principal values −4.67, −1.92 and −1.92), O2 −2.84 (principal values −4.63, −1.98 and −1.92).", "Static permittivity, with the ions free and the cell held: 42.6 in the plane of a and b and 38.0 along c, with a mean of 41.1. Of the 36.8 that the ions add to the mean, 11.8 comes from the vibration at 104 cm⁻¹ (kinetic energy 52% Ba and 30% O), 9.50 from that at 165 cm⁻¹ (51% Tb and 45% O) and 5.83 from that at 172 cm⁻¹ (50% Tb and 48% O). The polar vibrations' mean frequency, weighted by what each adds and taken over inverse squares, is 136 cm⁻¹.", "Optical vibrations at Γ, without the longitudinal shift, run from 34 to 810 cm⁻¹, and number 27. The lowest one's kinetic energy is 96% O, and the highest one's 100% O. With the field that a long polar wave brings, the polar vibrations reach 701 cm⁻¹ at most, so the highest frequency is still the 810 of one that isn't polar."]}, "run_times": {"this_calculation": ["Our DFT code, r²SCANh DFPT Γ-point phonons with their ground state (10 atoms, 3×3×3 k-mesh): 4.5 min on 16 vCPUs (AMD EPYC).", "Our DFT code, r²SCAN DFPT Γ-point phonons with their ground state (10 atoms, 3×3×3 k-mesh): 88 s on 4 vCPUs (AMD EPYC).", "Our DFT code, r²SCAN DFPT Γ-point phonons with their ground state (10 atoms, 4×4×4 k-mesh): 2.1 min on 16 vCPUs (Intel Xeon).", "Our DFT code, r²SCANh single point (10 atoms, 16 k-points): 21 s on 16 vCPUs (Intel Xeon).", "Our DFT code, r²SCANh DFPT permittivity and Born charges with their ground state, 2 runs (10 atoms): 56 s (16 k-points) and 4.7 min (4×4×4 k-mesh) on 16 vCPUs (Intel Xeon).", "Together these used 3.5 vCPU-hours."]}}